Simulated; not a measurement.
{"formula": "FeAuBr3Cl", "space_group": "P1", "property": "refractive index and optical absorption", "method": {"name": "r²SCAN+U+rVV10 by independent particles, moved to HSE06's gap, without excitons, local fields, phonons or spin–orbit coupling", "program": "dft", "known_error": "We have no test on magnets, and in our tests on 54 other crystals with direct gaps over 1.2 eV, it missed the refractive index measured below the gap by 3% on average."}, "notes": ["In a magnet one shift for all transitions is crude, and those within an ion's own shell, which colour many such crystals, are missing. Local fields would lower the index and the absorption most for light polarised perpendicular to its chains. If p, d or f levels of Au form a band edge, spin–orbit coupling mixes them, which can brighten a weak or forbidden transition, though not one that parity forbids, and can shrink the spread between polarisations.", "Spin–orbit coupling, which is left out, narrows the band gap by an estimated 0.08 eV, and may move the onsets by as much.", "The onsets share the error of HSE06's gap. In our tests on 44 magnetic insulators of 3d metals, HSE06 missed the measured gap, mostly an edge of absorption, by 0.7 eV on average, and was usually too wide.", "The remaining notes are on the crystal's structure and ground state.", "In our tests on five chlorides and bromides, the gap in r²SCAN with a U was up to 1.5 eV too narrow.", "r²SCAN+U+rVV10 can choose the wrong magnetic order, or give one to a crystal that really has none."], "caution": "The crystal's structure or ground state is in some doubt; see the notes after the results.", "structure": {"cell": {"a": 5.585, "b": 5.83, "c": 6.736, "alpha": 113.95, "beta": 112.08, "gamma": 95.07}, "sites": [["Fe", "1a", 0, 0, 0], ["Au", "1a", 0.8525, 0.3541, 0.7013], ["Br", "1a", 0.1515, 0.0783, 0.7318], ["Br", "1a", 0.342, 0.8807, 0.228], ["Br", "1a", 0.5768, 0.6542, 0.7169], ["Cl", "1a", 0.8999, 0.3293, 0.2231]], "relaxed_in": "r²SCAN+U+rVV10 (U = 2.5 eV on Fe)", "starting_structure": "a calculated one from the Open Quantum Materials Database"}, "values": {"refractive_index_at_long_wavelengths": 2.1, "electronic_permittivity": 4.42, "refractive_index_at_589_nm": 2.55, "refractive_index_at_589_nm_by_polarisation": {"at 31° from c": 2.22, "at 30° from b": 2.47, "at 53° from a": 2.91}, "birefringence_at_long_wavelengths": 0.248, "birefringence_at_589_nm": 0.693, "abbe_number": null, "onset_of_direct_absorption_at_1_per_μm_eV": 2.09, "onset_above_band_gap_eV": 0.07, "onset_of_direct_absorption_at_10_per_μm_eV": 2.33, "direct_absorption_at_589_nm_per_μm": 1.7, "efficiency_of_an_ideal_solar_cell_0.5_μm_thick_by_direct_absorption_percent": 19.8}, "ground_state": {"method": "r²SCAN+U+rVV10", "program": "dft", "energy_above_hull_meV_per_atom": 113, "magnetic_order": "antiferromagnetic"}, "notes_on_the_results": {"notes": ["Every transition is moved up by 0.77 eV, which makes the least direct gap 2.09 eV, as in HSE06. The band gap in HSE06 is 2.02 eV, and without phonons nothing is absorbed between the two.", "The transition across r²SCAN+U+rVV10's least direct gap is weak: its Kane energy 2|p|²/m is 0.07 eV, as a mean over polarisations. No transition at that point up to 3.0 eV higher has a mean Kane energy of 1 eV.", "Some polarisation reaches 1 per μm at 2.09 eV, and at 2.18 eV all of them do, a spread of 0.09 eV. The first polarisation lies at 53° from a and the last at 35° from c, 89° apart.", "Up to 9 eV, the mean ε₂, smoothed by 0.1 eV, has peaks of 2.2 at 2.4 eV, 2.7 at 3.2 eV, 2.1 at 5.2 eV and 4.9 at 6.9 eV.", "Light of 589 nm lies above the direct gap, so the index there is the real part of a complex one, which we haven't tested and which can change fast with the wavelength. The mean index doesn't rise from 656 nm to 486, where it is 2.32 and 2.23, so it has no Abbe number.", "Sunlight (AM1.5G) offers 14.1 mA/cm² above the band gap of 2.02 eV, of which a film 500 nm thick on a mirror, with no reflection at its front, absorbs 12.5 by direct transitions. With only the radiative loss of a perfect absorber with that gap, a film's efficiency would be 19.8%.", "The remaining notes are on the crystal's structure and ground state.", "The crystal's relaxation moved far from the starting structure."]}, "run_times": {"this_property": ["HSE06 single point with band energies (12 atoms, 18 k-points, bands at 8 k-points, spin-polarised): 35 s on 16 vCPUs (Intel Xeon).", "r²SCAN+U+rVV10 single point with independent-particle optics (12 atoms, 147 k-points, 136 bands, k·p interpolation between the k-points, spin-polarised): 1.9 min on 16 vCPUs (AMD EPYC).", "r²SCAN+U+rVV10 single point with independent-particle optics (12 atoms, 147 k-points, 1 k-point for the optics, 30 empty bands, spin-polarised): 81 s on 16 vCPUs (Intel Xeon).", "Together these used 61 vCPU-minutes."]}}